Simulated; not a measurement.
{"formula": "AgGaSiS4", "space_group": "I-4", "property": "point defect", "of": {"defect": "Ga on Ag's site"}, "method": {"name": "r²SCAN supercell at one k-point, searched from several starting structures in PBEsol, corrected for its size, and set against HSE06's band edges", "program": "VASP 6.6.1, with our DFT code for the band edges and the permittivity, and pydefect 0.10.1 for the correction"}, "notes": ["Charges from +2 to −4 were calculated, in a supercell of 56 atoms whose images lie 11.5 Å apart. There, at one mean-value k-point, away from Γ, VASP relaxed 26 defect structures with PBEsol, and then, with r²SCAN, the best at each charge that the defect held. A relaxation stops, often at its first step in the second functional, once it is predicted to gain under 4 meV more in the first or 8 meV in the second, and that gain is counted. One that runs out of steps may have up to 50 meV left. The size correction (after Kumagai and Oba) uses a static permittivity of 8.1 to 8.2 by axis.", "The remaining notes are on the crystal's structure and ground state.", "r²SCAN puts Cu's and Ag's filled d levels too high, so such a compound's gap is typically 0.6 to 1.1 eV too narrow, and can close."], "caution": "Some of these results are doubtful; see the notes after them.", "values": {"host_band_gap_eV": 3.56, "stable_charges": [2, 1, 0, -2], "transition_levels": [{"charges": "+2/+1", "above_valence_band_eV": 1.58, "below_conduction_band_eV": 1.97}, {"charges": "+1/0", "above_valence_band_eV": 1.78, "below_conduction_band_eV": 1.77}, {"charges": "0/-2", "above_valence_band_eV": 3.14, "below_conduction_band_eV": 0.42}], "formation_energy_with_fermi_level_at_valence_band_top_eV": {"+2": -1.67, "+1": -0.09, "0": 1.69, "-1": 5.39, "-2": 7.97, "-3": 11.85, "-4": 15.54}, "formation_energy_with_fermi_level_in_mid_gap_eV": 1.69, "growth_for_these_energies": {"favours_the_defect": "most", "chemical_potentials_from_elements_at_0_K_eV": {"Ga": -0.6, "Ag": -0.03}, "in_equilibrium_with": ["solid AgGaS₂ from the Materials Project", "solid GaS from the Materials Project"]}, "opposite_growth": {"chemical_potentials_from_elements_at_0_K_eV": {"Ga": -2.26, "Ag": -0.28}, "in_equilibrium_with": ["elemental S", "solid SiS₂ from the Materials Project", "solid AgGaS₂ from the Materials Project", "solid Ag₁₀Si₃S₁₁ from the Materials Project"], "adds_to_formation_energy_eV": 1.41}, "unpaired_electrons": {"+2": 0, "+1": 1, "0": 0, "-2": 0}, "capture_of_a_carrier": {"charge_before": 0, "captures": "hole", "zero_phonon_line_eV": 1.78, "relaxation_energy_eV": 0.63, "mean_phonon_energy_meV": 30, "huang_rhys_factor": 21.2, "classical_barrier_to_nonradiative_capture_eV": 0.53, "emission_peak_if_radiative_eV": 1.15, "emission_width_at_300_K_eV": 0.45}}, "structure": {"cell": {"a": 5.735, "c": 9.425}, "sites": [["Ag", "2a", 0, 0, 0], ["Ga", "2b", 0, 0, 0.5], ["Si", "2c", 0, 0.5, 0.25], ["S", "8g", 0.2093, 0.253, 0.3617]], "relaxed_in": "r²SCAN", "starting_structure": "a calculated one from the Alexandria database"}, "ground_state": {"method": "r²SCAN", "program": "our DFT code", "energy_above_hull_meV_per_atom": 0, "magnetic_order": "none"}, "notes_on_the_results": {"notes": ["Aligned by the mean electrostatic potential, HSE06's valence-band top lies 0.53 eV below r²SCAN's, and its conduction-band bottom 0.21 eV above r²SCAN's, whose gap is 2.82 eV with the supercell's settings. Unless it is said below, a deep level stays put while those edges move, so its depth changes by that edge's shift.", "The level (0/−2) takes more than one electron at once (negative U), and there the charge −1 lies 0.56 eV higher.", "At a charge of +2, it has 4 S at 2.36 Å, where Ag had 4 S at 2.55 Å. At a charge of +1, with one unpaired electron and 40% of the atoms' spin on one Ga, it has 4 S at 2.55 Å, where Ag had 4 S at 2.55 Å. At a charge of 0, it has 4 S at 2.70 to 2.83 Å, where Ag had 4 S at 2.55 Å, and lies 0.4 Å off the site. At a charge of −2, it has 2 S at 2.40 to 2.72 Å, where Ag had 4 S at 2.55 Å (of which 3 S are now 2.96 to 4.16 Å away), and lies 1.9 Å off the site, and one Ga atom has moved 1.8 Å away from the defect's site.", "At a charge of −4 it or the atoms near it can rearrange, but the best such structure that was found misses being stable by 0.45 eV where it comes nearest: it has 4 S at 2.55 to 3.00 Å and 1 Ga at 2.76 Å, where Ag had 4 S at 2.55 Å (of which 1 S is now 3.56 Å away), and lies 1.2 Å off the site, and one Ga atom has moved 1.7 Å away from the defect's site.", "At a charge of 0 the defect can capture a hole from the valence-band top, which frees 1.78 eV. The atoms then move, by 5.3 amu^½ Å in mass-weighted distance, and give 0.63 eV to phonons, so the emission peaks at 1.15 eV. Of that relaxation, 0.10 eV is the correction for the cell's size, mostly for the ions' polarisation beyond it. The motion and its forces are only those within the cell. By the forces that set off that motion, the phonons' mean energy is 30 meV, and so the Huang–Rhys factor is 21. That makes the band 0.32 eV wide at half its height in the cold, and 0.45 eV at 300 K. The two states' parabolas cross 0.53 eV up, which is the classical barrier to capture without light. Any error in HSE06's gap passes into these energies. Stiff modes rule the phonons' mean energy, so the Huang–Rhys factor is a lower bound. In our tests in GaN, this method's emission peaks were 0.15 to 0.9 eV too low.", "At a charge of −2 and −4 at least one starting structure didn't settle, or rearranged the whole cell, and is left out.", "With the Fermi level less than 0.84 eV above the valence-band top its energy is below zero, so it would form until it had pushed the Fermi level back.", "The size correction reaches 2.6 eV, so the energy at a charge of −3 and −4 is less sure. The charge +1 is stable by only 0.10 eV, which is within this method's error, so it may not be stable at all. Only the nearest neighbours are listed, so longer bonds may be left out. HSE06 often makes so wide a gap too narrow, by a few tenths of an eV or, in the widest, by over 2 eV, so levels may lie further from one edge or both than is given, and one just inside the true gap may be missed. The edges' error also passes into the formation energies of charged states, and of those with a shallow or localised carrier."], "on_the_method": {"known_error": "This sort of defect wasn't checked systematically, but donors' levels deeper than 0.1 eV were 0.4 eV from measured ones on average, and anion vacancies' 0.6 eV; formation energies were 0.5 eV off for Schottky and Frenkel pairs, nearly all in halides, and a like calculation of neutral oxygen vacancies was 0.8 eV off."}}, "run_times": {"this_property": ["Our DFT code, r²SCAN single point (7 atoms, 4×4×4 k-mesh): 6 s on 4 vCPUs (AMD EPYC).", "Our DFT code, HSE06 single point with band energies (7 atoms, 4×4×4 k-mesh, bands at 3 k-points): 27 s on 16 vCPUs (AMD EPYC).", "Our DFT code, r²SCAN single point with band energies (7 atoms, 5×5×5 k-mesh, bands at 4 k-points): 7 s on 4 vCPUs (AMD EPYC).", "Our DFT code, r²SCAN DFPT Γ-point phonons, permittivity and Born charges with their ground state (7 atoms, 4×4×4 k-mesh, further k-points of its own for the field's response): 15 s on 16 vCPUs (AMD EPYC).", "pydefect, finite-size charge corrections, 28 runs: 2 to 3 s each on 4 vCPUs, summing to 57 s.", "Its runs, timed or not, include those on the perfect crystal, and any on an element, but not those behind its hull of competing phases."]}}